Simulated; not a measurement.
{"formula": "CaFe2O4", "space_group": "Cmcm", "property": "lattice thermal conductivity", "of": {"temperature_K": 300}, "method": {"name": "the phonons' Boltzmann equation with three-phonon, four-phonon and isotope scattering but none by spins, and wave-like tunnelling between branches, on forces from r²SCAN+U", "program": "The DFT code, phono3py 4.13 and FourPhonon 1.3, with our own scripts for the force constants", "known_error": "In our test of r²SCAN near 300 K on 44 crystals that are bonded in three dimensions, it lay typically 13% above single crystals' measured values and 50% above polycrystals', and one in ten was off by a factor of 2. None of those was a metal or a magnet, or held hydrogen."}, "notes": ["The crystal is taken as perfectly ordered, and any mixing of its elements on one kind of site, as in a solid solution, would usually lower the conductivity, and greatly if their masses differ widely.", "The conductivity is a mean over directions, for the perfect lattice as it is at 0 K, whether or not that survives to this temperature.", "The force constants were fitted to the forces in 50 randomly displaced supercells, with Born charges found by perturbation theory with PBEsol+U, on the crystal as relaxed in that, with a U of 3.5 eV on Fe.", "The strongest bonds set the cubic forces' share, which says little of a loosely held atom.", "The carriers' medians are weighted by the heat that each mode carries, and that of the free path needn't be the product of the other two. These medians follow whichever modes still carry the heat, so more scattering can raise them.", "Branches are counted from the lowest at each wavevector.", "The phonons' mesh has 650 wavevectors, and a listed mode's share of the heat is that of all its equivalent wavevectors together. The modes nearest Γ also stand for the longer waves that the mesh misses, so their shares, and those of the lowest frequencies, depend on the mesh.", "Tunnelling between branches is in the conductivity, and is left out of the shares of the heat and of the medians.", "An element's sites are numbered in the order in which the structure lists them.", "The heat capacity and the diffusivity too are the vibrations' alone.", "Wavevectors q are in the reciprocal axes of the conventional cell.", "The remaining notes are on the crystal's structure and ground state.", "In our tests on oxides, the gap in r²SCAN with a U missed measured ones by 0.5 eV on average, and was about as often too wide as too narrow.", "r²SCAN+U can choose the wrong magnetic order, or give one to a crystal that really has none."], "caution": "The crystal's structure or ground state is in some doubt; see the notes after the results.", "values": {"conductivity_W_per_m_K": 6.4, "conductivity_by_axis_W_per_m_K": {"a": 7.2, "b": 5.9, "c": 6.0}, "isotopically_pure_conductivity_W_per_m_K": 6.4, "conductivity_in_100_nm_grains_W_per_m_K": 4.7, "conductivity_by_axis_within_one_100_nm_grain_W_per_m_K": {"a": 5.9, "b": 4.1, "c": 4.0}, "frequency_below_which_heat_is_carried_in_100_nm_grains_cm-1": {"50%": 118, "90%": 299}, "percent_of_heat_by_the_lowest_three_branches_in_100_nm_grains": 45, "lattice_thermal_diffusivity_mm2_per_s": 2.1, "isochoric_heat_capacity_MJ_per_m3_K": 3.07, "heat_carriers": {"median_free_path_nm": 23, "median_speed_km_per_s": 3.8, "median_lifetime_ps": 5.5, "percent_of_heat_capacity_that_carries_half_the_heat": 0.67}, "frequency_below_which_heat_is_carried_cm-1": {"50%": 86, "90%": 258}, "percent_of_heat_by_frequency_cm-1": {"0 to 50": 18, "50 to 100": 37, "100 to 150": 16, "150 to 200": 10, "200 to 250": 9, "250 to 300": 3, "300 to 350": 2, "over 350": 5}, "percent_of_heat_by_branch": {"1": 14, "2": 22, "3": 22, "4": 6, "5": 6, "6": 1, "7 to 42": 28}, "modes_that_carry_the_most_heat": [{"branch": 3, "at": "q = (0, 1/5, 0)", "equivalent_wavevectors": 2, "frequency_cm-1": 52, "speed_km_per_s": 7.7, "lifetime_ps": 32, "percent_of_heat": 4.7}, {"branch": 3, "at": "q = (0, 1/5, 1/5)", "equivalent_wavevectors": 4, "frequency_cm-1": 76, "speed_km_per_s": 7.8, "lifetime_ps": 15, "percent_of_heat": 4.0}, {"branch": 3, "at": "q = (0, 0, 1/5)", "equivalent_wavevectors": 2, "frequency_cm-1": 52, "speed_km_per_s": 7.8, "lifetime_ps": 25, "percent_of_heat": 3.7}, {"branch": 2, "at": "q = (1/13, 1/5, 1/5)", "equivalent_wavevectors": 8, "frequency_cm-1": 60, "speed_km_per_s": 4.5, "lifetime_ps": 14, "percent_of_heat": 2.5}, {"branch": 2, "at": "q = (1/13, 1/5, 0)", "equivalent_wavevectors": 4, "frequency_cm-1": 50, "speed_km_per_s": 4.5, "lifetime_ps": 24, "percent_of_heat": 2.4}, {"branch": 2, "at": "q = (0, 1/5, 1/5)", "equivalent_wavevectors": 4, "frequency_cm-1": 38, "speed_km_per_s": 3.8, "lifetime_ps": 36, "percent_of_heat": 2.4}, {"branch": 2, "at": "q = (0, 0, 1/5)", "equivalent_wavevectors": 2, "frequency_cm-1": 30, "speed_km_per_s": 4.4, "lifetime_ps": 47, "percent_of_heat": 2.3}, {"branch": 1, "at": "q = (0, 0, 1/5)", "equivalent_wavevectors": 2, "frequency_cm-1": 27, "speed_km_per_s": 4.0, "lifetime_ps": 52, "percent_of_heat": 2.1}], "heat_capacity_weighted_anharmonic_linewidth_percent_of_frequency": 3.2, "cubic_forces_at_classical_thermal_displacements_percent_of_harmonic": 15, "four_phonon_percent_of_heat_carrying_phonons_scattering": 9, "tunnelling_percent_of_conductivity": 10}, "structure": {"cell": {"a": 3.035, "b": 9.882, "c": 10.001}, "sites": [["Ca", "4c", 0, 0.1116, 0.25], ["Fe", "8f", 0, 0.3653, 0.0719], ["O", "4a", 0, 0, 0], ["O", "4c", 0, 0.439, 0.25], ["O", "8f", 0, 0.2678, 0.6075]], "relaxed_in": "r²SCAN+U (U = 2.5 eV on Fe)", "starting_structure": "a calculated one from the Materials Project"}, "ground_state": {"method": "r²SCAN+U", "program": "dft", "energy_above_hull_meV_per_atom": 21, "magnetic_order": "antiferromagnetic"}, "notes_on_the_results": {"notes": ["The forces are those of the antiferromagnetic state that was calculated, at 0 K. Its spins then have less symmetry than the crystal, so the fit averages the force constants over their domains, and misses the harmonic forces by 0.3%. Heat that the spins carry is left out, and so is their scattering of phonons. That scattering would lower the lattice's part, above all where the spins are disordered. In our test at 300 K, MnF₂, MnO and MnTe, and NiO and Fe₂O₃ with a U, came out at 0.7 to 1.4 times their measured conductivities, but Cr₂O₃ at 3.4 times.", "The conductivity would be 10% higher without four-phonon scattering, and 1% lower in the relaxation-time approximation.", "Our own correction for the longest sound waves, which phono3py's mesh samples poorly, gives 13% of the conductivity.", "The grains' walls are taken to scatter every phonon. The conductivity in grains includes 0.62 W/(m K) of tunnelling, which was calculated again with the walls' scattering added to the modes' widths. The values by axis within one grain include tunnelling.", "Tunnelling isn't calculated again for the mean values without four-phonon scattering and with one isotope of each element, but is held at 0.61 W/(m K).", "By the fitted force constants, the lowest optical mode at Γ is 91 cm⁻¹, moving the atoms mostly along a, with 88% of its kinetic energy on Fe and 12% on O; and the lowest mode of the waves that double the cell, at q = (0, 0, 1/2), is 64 cm⁻¹, moving the atoms mostly along a, with 65% of its kinetic energy on Fe, 23% on O (13% on O3) and 13% on Ca. A mode can be low because its atoms are heavy, so these shares needn't show which atom is held most loosely.", "A separate calculation of its harmonic spectrum, by frozen waves, found no imaginary mode at its own wavevectors.", "The remaining notes are on the crystal's structure and ground state.", "The crystal lies 21 meV per atom above another structure of this formula, one from the Materials Project in space group Pnma.", "In its magnetic order, a distortion shifts atoms by up to 0.02 Å, which is averaged out in the structure that is given."]}, "run_times": {"this_property": ["Drawing of randomly displaced supercells: 2 s on 4 vCPUs (AMD EPYC).", "r²SCAN+U single point, 54 runs (spin-polarised): from 12 s (84 atoms, 4 k-points) to 79 s (140 atoms, 2 k-points) on 16 vCPUs, summing to 33 min.", "PBEsol+U single point (28 atoms, 40 k-points, spin-polarised): 22 s on 4 vCPUs (AMD EPYC).", "PBEsol+U single point (28 atoms, 126 k-points, spin-polarised): 19 s on 16 vCPUs (AMD EPYC).", "PBEsol+U relaxation (28 atoms, 40 k-points, spin-polarised, 6 steps): 15 s on 16 vCPUs (AMD EPYC).", "PBEsol+U single point with band energies, 3 runs (28 atoms, 126 k-points, spin-polarised): from 17 s (bands at 15 k-points) to 50 s (bands at 89 k-points) on 16 vCPUs, summing to 97 s.", "PBEsol+U DFPT permittivity and Born charges with their ground state (28 atoms, 48 k-points, further k-points of its own for the field's response, spin-polarised): 80 s on 16 vCPUs (AMD EPYC).", "phono3py and FourPhonon, phonon Boltzmann transport with three-phonon scattering and randomly sampled four-phonon processes, after a fit of force constants to given forces (14 atoms, 650 three-phonon q-points): 5.6 min on 16 vCPUs (AMD EPYC).", "Together these used 11 vCPU-hours."]}}